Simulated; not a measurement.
{"formula": "WPdB", "space_group": "Cmcm", "property": "optical response and colour of a metal", "method": {"name": "r²SCAN", "program": "dft", "known_error": "In our tests on 21 metals, its reflectance near 633 nm missed the measured one by 4 percentage points in the median, but by 19 to 28 in copper, TiN and AuAl₂, and in an earlier test by 38 in VN."}, "notes": ["The spectrum is that of independent particles, without local fields or spin–orbit coupling. The free electrons' damping isn't calculated, but taken as 0.1 eV. The transitions between bands are smeared by 0.1 eV, and their lifetimes, which would smooth peaks and dips, are left out.", "A reflectance is a flat surface's at normal incidence, and the colour is that of its mirror reflection in daylight. They and ε are means over polarisations. The film is free-standing and has that mean ε, and the sunlight is AM1.5G. The sphere is far smaller than the wavelength, and a value for a range is a mean over photon energy. The dip is the lowest clear local minimum from 390 to 750 nm, and its place is only rough.", "The lowest plasmon is taken as the first energy at which ε₁ rises through zero with an ε₂ under 2, or under 5 if that zero is sharp. The strongest peak of energy loss can lie far higher. Over 8 eV ε₁ often grazes zero, so the plasmon can be many eV wide, and another zero could have counted. Its energy hasn't been tested against measurement."], "structure": {"cell": {"a": 3.296, "b": 13.862, "c": 3.111}, "sites": [["W", "4c", 0, 0.0835, 0.25], ["Pd", "4c", 0, 0.3034, 0.25], ["B", "4c", 0, 0.4673, 0.25]], "relaxed_in": "r²SCAN", "starting_structure": "a calculated one, made by putting other elements into a structure from the Materials Project or the Crystallography Open Database and relaxing it with the learned potential PET-OMat"}, "values": {"unscreened_plasma_energy_of_free_electrons_eV": 5.15, "least_unscreened_plasma_energy_over_polarisations_eV": 3.77, "polarisation_of_plasmon_and_onset": "along c", "lowest_plasmon_eV": 21.84, "interband_onset_eV": null, "reflectance_percent": {"450 nm": 55, "550 nm": 60, "633 nm": 61, "650 nm": 61}, "permittivity_at_633_nm": {"ε1": 1.6, "ε2": 29}, "dip_in_reflectance": {"wavelength_nm": 400, "reflectance_percent": 51}, "interband_ε2": {"0.5 eV": 37, "0.75 eV": 38, "1 eV": 36, "1.25 eV": 36, "1.5 eV": 34, "2 eV": 29, "3 eV": 17, "5 eV": 8.1}, "colour_CIELAB": {"L*": 82, "a*": -1, "b*": 4, "C*": 4}, "sunlight_absorbed_by_an_opaque_piece_percent": 39, "daylight_through_a_10_nm_film_percent": 16, "width_of_hyperbolic_range_eV": 0.0, "absorption_of_a_small_sphere_in_water_um2_per_um3": {"400 to 700 nm": 12, "700 to 1350 nm": 3.8}, "mean_interband_ε2_from_800_to_2500_nm": 36}, "ground_state": {"method": "r²SCAN", "program": "dft", "energy_above_hull_meV_per_atom": 68, "magnetic_order": "none"}, "notes_on_the_results": {"notes": ["The free electrons' plasma energy is 5.15 eV (5.2 along a, 3.8 along b and 6.2 along c). The plasmon is given for light polarised along c, where the crystal conducts best. That polarisation's ε₁ first rises through zero at 1.25 eV, but with an ε₂ of 34 that is too damped to count as a plasmon. The lowest zero that is sharp, or has little loss, is the plasmon at 21.84 eV.", "For light polarised along c, the ε₂ of the transitions between bands is already over 1 at 0.3 eV, the lowest energy that is looked at, so no onset is given. A clear window, in which it stays under 1 just above the plasmon, is looked for only where the plasmon lies under 5 eV.", "At 633 nm, by axis, ε is −5.0 + 26i along a, 16 + 35i along b and −6.5 + 27i along c. Depending on the polarisation, it reflects 61% along a, 58% along b and 63% along c, a contrast of 5 points.", "The absorption of a small sphere of it in water has no strong, clear peak between 0.5 and 5 eV, but rises to 64 μm² per μm³ by 5 eV. The sphere's plasmon needs ε₁ near −3.5 and a small ε₂.", "From 5.29 eV to 6.87 eV, ε₁ is negative for one polarisation and positive for another, and that is the widest of several such stretches. But to count as hyperbolic it has to be larger in size than ε₂ in both, and no such range is 0.05 eV wide. Within that stretch it comes nearest at 6.07 eV, where ε is −0.66 + 7.4i along a, −0.85 + 6.3i along b and 0.97 + 7.2i along c."]}, "run_times": {"this_property": ["r²SCAN single point with independent-particle optics (6 atoms, 880 k-points, 440-point k-mesh for the optics, 81 bands, k·p interpolation between the k-points): 50 s on 4 vCPUs (Intel Xeon)."]}}